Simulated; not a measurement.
{"formula": "Sc2ZrAu4Zn2", "space_group": "Amm2", "property": "relaxed structure and formation energy", "method": {"name": "r²SCAN", "program": "our DFT code", "known_error": "On alloys and other crystals with few anions or none in our tests, it missed measured formation enthalpies by 0.05 eV per atom and volumes by 1.5% on average. Its competing phases and elements may have used any of our builds. Put on one zero, their energies agreed within 0.13 meV per atom in nine of ten, but about one magnetic run in fifty ended in another state."}, "notes": ["A learned potential took the relaxation's first steps, and DFT finished it. No distortion of lower symmetry was looked for, except any that an order of spins or orbitals brings, so the crystal may be unstable against one.", "The values with spin–orbit coupling rest on a further run, with no atom moved. All the others leave it out. In our tests on six compounds, our DFT code and VASP differed by 0.01 eV per atom on average in the coupling's effect on the formation energy.", "The hull is built from a list of measured and predicted phases of these elements, in the same method. Most of those were relaxed by a learned potential and then loosely by DFT, which in a few left the potential's cell as it was.", "In our tests the cohesive energies of 22 transition metals missed by 0.4 eV per atom on average, and a compound carries its elements' errors in proportion.", "The states at the Fermi level are averaged over about 0.1 eV.", "A label such as Au1 counts that element's sites, in the structure's order.", "Our list of phases has no other structure of this formula, so none was compared."], "structure": {"cell": {"a": 3.462, "b": 12.617, "c": 7.581}, "sites": [["Sc", "4d", 0, 0.1861, 0], ["Zr", "2a", 0, 0, 0.3907], ["Au", "2a", 0, 0, 0.7753], ["Au", "2b", 0.5, 0, 0.0785], ["Au", "4e", 0.5, 0.1769, 0.3094], ["Zn", "4e", 0.5, 0.1366, 0.6526]], "relaxed_in": "r²SCAN", "before_relaxation": {"source": "a calculated one, made by putting other elements into a structure from the Materials Project or the Crystallography Open Database and relaxing it with the learned potential PET-OMat", "space_group": "Amm2", "cell": {"a": 3.435, "b": 12.908, "c": 7.606}, "sites": [["Sc", "4d", 0, 0.1868, 0], ["Zr", "2a", 0, 0, 0.3962], ["Au", "2a", 0, 0, 0.7786], ["Au", "2b", 0.5, 0, 0.0833], ["Au", "4e", 0.5, 0.176, 0.3091], ["Zn", "4e", 0.5, 0.1383, 0.6552]]}}, "values": {"formation_energy_eV_per_atom": -0.653, "energy_above_hull_meV_per_atom": 54, "cohesive_energy_eV_per_atom": 4.03, "band_gap_eV": 0.0, "states_at_fermi_level_per_eV_per_atom": 0.6, "unenhanced_sommerfeld_coefficient_mJ_per_K2_per_mol_of_atoms": 1.42, "density_g_per_cm3": 11.03, "volume_Å3_per_atom": 18.4, "magnetic_order": "none", "formation_energy_with_spin_orbit_eV_per_atom": -0.69, "band_gap_with_spin_orbit_eV": 0.0, "states_at_fermi_level_with_spin_orbit_per_eV_per_atom": 0.58, "dimensions_of_bonding": 3, "is_polar": true, "nearest_neighbours_Å": {"Au–Zn": 2.61, "Au–Au": 2.84, "Sc–Au": 2.84, "Zr–Au": 2.89}, "neighbours": {"Sc": "7 Au at 2.84 to 2.98 Å, 4 Zn (2 at 3.06 and 2 at 3.21 Å) and 2 Sc at 3.46 Å", "Zr": "7 Au (4 at 2.89, 1 at 2.92 and 2 at 2.93 Å), 4 Zn at 3.15 Å and 2 Zr at 3.46 Å", "Au1": "4 Zn at 2.61 Å, 2 Au at 2.88 Å, 2 Sc at 2.90 Å and 1 Zr at 2.92 Å", "Au2": "6 Au (2 at 2.84, 2 at 2.88 and 2 at 3.46 Å), 2 Zr at 2.93 Å and 4 Sc at 2.98 Å", "Au3": "2 Zn at 2.64 and 2.65 Å, 1 Au at 2.84 Å, 4 Sc (2 at 2.84 and 2 at 2.92 Å) and 2 Zr at 2.89 Å", "Zn": "4 Au (2 at 2.61, 1 at 2.64 and 1 at 2.65 Å), 4 Sc (2 at 3.06 and 2 at 3.21 Å) and 2 Zr at 3.15 Å"}, "shortest_distances_of_other_pairs_Å": {"Zn–Zn": 3.45, "Sc–Zr": 3.78}, "lowest_mixture_of_other_formulas": [{"formula": "ScAu2", "space_group": "I4/mmm", "share_of_atoms": 0.667, "formation_energy_eV_per_atom": -0.874, "structure_is_from": "the Materials Project"}, {"formula": "ZrZn2", "space_group": "Fd-3m", "share_of_atoms": 0.333, "formation_energy_eV_per_atom": -0.374, "structure_is_from": "the Materials Project"}], "energy_above_that_mixture_meV_per_atom": 54}, "notes_on_the_results": {"notes": ["The formation energy is relative to hcp Sc (ferromagnetic in r²SCAN, unlike the real metal; the moments lower that metal by about 40 meV per Sc atom), ω-Zr (lower in r²SCAN than its usual form), fcc Au and hcp Zn.", "No lower state came from starting with parallel or opposed spins."]}, "run_times": {"relaxation_and_ground_state": ["The learned potential PET-MAD, first guess at the structure, which DFT may not use (9 atoms): 11 s on 4 vCPUs (AMD EPYC).", "Our DFT code, r²SCAN single point, 9 runs (9 atoms): from 15 s (320 k-points, light settings) to 35 s (528 k-points) on 4 vCPUs (AMD EPYC), summing to 3.5 min.", "Our DFT code, r²SCAN single point, 4 runs (18 atoms, spin-polarised, light settings): from 23 s (112 k-points) to 36 s (160 k-points) on 16 vCPUs (AMD EPYC), summing to 1.8 min.", "Our DFT code, r²SCAN relaxation, 2 runs (9 atoms): 17 s (275 k-points, 6 steps) and 21 s (528 k-points, 4 steps) on 16 vCPUs (AMD EPYC).", "Our DFT code, r²SCAN single point with band energies (9 atoms, 288 k-points, bands at 232 k-points): 16 s on 16 vCPUs (AMD EPYC).", "Our DFT code, r²SCAN single point with density of states (9 atoms, 144 k-points, 1,152-point k-mesh for the density of states): 13 s on 16 vCPUs (AMD EPYC).", "Our DFT code, r²SCAN+SOC single point with density of states (9 atoms, 144 k-points, 1,152-point k-mesh for the density of states): 53 s on 16 vCPUs (AMD EPYC).", "Together these used 76 vCPU-minutes."]}}